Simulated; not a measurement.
{"property": "adsorption energy", "adsorbate": "iPrCpH", "adsorbate_name": "1-isopropylcyclopentadiene", "adsorbate_formula": "C8H12", "surface": "α-cristobalite SiO₂(101) with 4.9 single silanols per nm²", "series": ["Adsorption of the cyclopentadienes on α-cristobalite SiO₂(101) with 4.9 single silanols per nm², changing the alkyl groups", "Adsorption of iPrCpH on the metals, nitrides and oxides that meet in selective deposition, changing the surface"], "definition": "The energy of the slab with one adsorbate, less those of the relaxed clean slab and the free adsorbate, so that a negative one means binding. It has no zero-point, thermal or spin–orbit term.", "method": "Plane-wave PAW DFT, with a dipole correction and Gaussian smearing of 0.01 eV, extrapolated to none. r²SCAN+rVV10 relaxed the slabs at a cutoff of 570 eV with the Γ point. rev-vdW-DF2, RPBE-D3, HSE06-D3 and ωB97M-V are self-consistent single points on those structures, at 510 eV (570 for ωB97M-V). D3 is the dftd3 library's, with zero damping for RPBE and Becke–Johnson damping for HSE06. The free adsorbate is in a box, at Γ, relaxed from a conformer that the learned potential OrbMol chose. The DFT code's cutoffs are the middle of a smooth edge, and its single points have its search for lower electronic states. The slab's runs have no spin, and that with the adsorbate was tested for a magnetic state.", "slab": "The slab was cut from the bulk crystal, with two sheets of tetrahedra. Its lowest layers are held at the bulk's places, and their cut bonds are capped with H. Its top was annealed with the learned potential PET-MAD-S 1.6, and r²SCAN+rVV10 then chose among several forms. Its cell has 64 O, 32 Si and 16 H, and one adsorbate on one side, which is 0.61 per nm².", "search": "The learned potential PET-MAD with D3 and another learned potential proposed poses from 240 starts and 58 further moves. DFT took a few steps in 10 trials, and went on to relax 4. The search was for the whole molecule, and didn't look for its reactions, whose products may lie much lower. Starts were put in contact, so a barrier may lie between the gas and a structure here.", "known_errors": "Against 14 measured energies of small molecules on hydroxylated silica, r²SCAN+rVV10 failed our check. It missed them by 0.51 eV on average (95% of their mean), mostly binding too strongly, and changes between like cases by 0.30 eV (326%). The other methods' errors in the energies were 83% in rev-vdW-DF2, 78% in RPBE-D3, 101% in HSE06-D3 and 93% in ωB97M-V. All but one of those cases set a powder against the best site of a small patch of glass, which has deep hollows and strained Si. They leave out additions across a Si–O bond, by a rule made after the first results. On quartz, the one crystal, r²SCAN+rVV10's error was 5%. In 76 adsorptions of molecules on silicon and, less often, its oxide and nitride, mostly weak ones, the mean differences from our values corrected to CCSD(T) were 8% (0.05 eV) for r²SCAN+rVV10, 10% for rev-vdW-DF2, 12% for ωB97M-V, 15% for RPBE-D3 and 17% for HSE06-D3. In 70 random cases, two searches that were at least as thorough as this one differed by over 0.05 eV in five (by up to 1.2 eV, or about 50%), and in a sixth only one of them found a minimum with the molecule whole. So a lower structure is missed in a few per cent or more. In 25 cases, 1.3 to 2 times the area moved the energy by 0.02 eV on average (1%), and 0.19 at most. In 27 cases on nine crystalline faces, a slab half as thick again moved it by 0.01 eV on average (1%) and 0.08 at most, but on rutile TiO₂(110) the thickness moved it by up to 0.3 eV (12%).", "adsorption_energy_eV": {"r²SCAN+rVV10": -0.78, "rev-vdW-DF2": -0.7, "RPBE-D3": -0.74, "HSE06-D3": -0.83, "ωB97M-V": -0.78}, "agreement": "The 5 functionals agree on the sign. They span 0.13 eV, or 17% of r²SCAN+rVV10's value.", "log10_of_the_desorption_rate_per_s": {"about": "Only an estimate, which takes the binding energy for the barrier. Its prefactor of 1e16 per second is assumed, and could be off by two or three powers of ten. Each 0.1 eV of error in the energy is about another, and r²SCAN+rVV10 mostly binds too strongly, so the true rate is probably higher, and may lie outside the range. A reaction may come first.", "150 °C": {"r²SCAN+rVV10": 7, "range_over_the_functionals": [6, 8]}, "300 °C": {"r²SCAN+rVV10": 9, "range_over_the_functionals": [9, 10]}}, "in_r²SCAN+rVV10": {"geometry": {"about": "A bond here is a distance within 0.4 Å of the sum of two covalent radii, or 0.3 Å with H.", "binding": "No atom of it is within bonding distance of the surface, and it has no ordinary hydrogen bond.", "pair_that_comes_nearest_to_a_bond_ang": {"adsorbate C to surface H": 2.09}, "height_of_its_lowest_C_over_the_outermost_O_ang": 1.49, "largest_move_in_the_slab_but_for_H_ang": {"O": 0.38}, "shortest_distance_to_its_periodic_images_ang": 6.12}, "parts_of_the_energy_eV": {"straining_the_slab": 0.14, "straining_the_adsorbate": 0.01, "between_its_periodic_images_without_the_slab": 0.0, "joining_the_two_in_those_shapes": -0.93}, "rVV10's_term_within_the_whole_eV": -0.37, "bader_charges_e": {"net_on_the_adsorbate's_atoms": 0.07}, "dipole_of_the_free_adsorbate_debye": 0.82, "shift_of_the_vacuum_level_on_adsorption_eV": -0.23, "structure": {"about": "In Å, from the slab's nearest atom, with z along the outward normal.", "cell_ang": [[12.857, 0.0, 0.0], [-2.052, 12.692, 0.0], [0.0, 0.0, 29.0]], "adsorbate": ["C -2.75 -0.80 1.36", "C -1.71 -1.89 1.10", "C -2.11 -3.20 1.80", "C -0.33 -1.47 1.48", "C 0.07 -0.31 2.07", "C 1.52 -0.30 2.22", "C 2.03 -1.45 1.73", "C 0.90 -2.30 1.24", "H -3.74 -1.14 1.05", "H -2.52 0.12 0.82", "H -2.79 -0.56 2.43", "H -1.71 -2.10 0.02", "H -1.43 -4.01 1.56", "H -3.11 -3.50 1.48", "H -2.12 -3.06 2.88", "H -0.58 0.50 2.38", "H 2.09 0.51 2.65", "H 3.06 -1.76 1.70", "H 0.85 -3.25 1.79", "H 1.01 -2.59 0.19"], "nearest_atoms_of_the_slab": ["H 0.00 0.00 0.00", "H 2.99 0.16 0.00", "O 0.81 -1.76 -2.25", "O -1.92 -5.88 -0.43", "O 3.85 -2.95 -0.69", "O -0.34 -4.12 -1.75", "O -5.58 -2.69 -0.41", "O -4.03 -0.96 -1.75", "H 4.74 -2.70 -0.39", "O -1.54 -0.80 -2.57", "H -5.41 -3.65 -0.38", "Si 0.71 -3.32 -2.69", "O 0.16 0.44 -0.86", "O 2.17 -3.94 -2.47", "O 3.76 0.67 -0.28", "Si -0.01 -0.37 -2.25", "O -2.92 -4.28 -2.19", "H -1.62 -6.79 -0.33", "H -4.28 -6.04 -0.42", "Si -5.30 -1.96 -1.84", "O -2.87 1.39 -2.31", "Si -1.60 -5.14 -1.84", "H -2.52 3.46 -0.44", "Si -3.01 -0.16 -2.72", "H 0.10 2.73 -0.35", "Si 3.72 -3.56 -2.19", "O -3.43 3.49 -0.76"]}}, "orbital_levels_from_the_vacuum_eV": {"about": "A thin slab's edges differ from a thick crystal's, and may be those of either face. An empty level within 1.2 eV of the vacuum is left out.", "r²SCAN+rVV10": {"clean_slab_over_the_whole_zone": {"highest_filled": -8.31, "lowest_empty": -1.59}, "free_adsorbate": {"highest_filled": -5.16}, "with_the_adsorbate_on_the_mesh": {"highest_filled": -5.84, "lowest_empty": -1.84, "shares_of_those_on_the_adsorbate": [0.92, 0.92]}}, "HSE06": {"clean_slab_over_the_whole_zone": {"highest_filled": -9.17, "lowest_empty": -1.4}, "free_adsorbate": {"highest_filled": -5.65}, "with_the_adsorbate_on_the_mesh": {"highest_filled": -6.3, "lowest_empty": -1.45, "shares_of_those_on_the_adsorbate": [0.92, 0.89]}}}, "runs_below": "They are those on the slab with its adsorbate, and any that ran out of memory. The references' had like inputs, and are left out with their warnings. The first steps were stopped after six on purpose, which the DFT code can call a failure.", "run_times": ["relaxations with a learned potential, and not DFT (132 atoms): 65 s on one shared H100.", "search for poses with the learned potential PET-MAD-S 1.6.0 and D3 (132 atoms): 1,643 s on 16 vCPUs (Intel Xeon).", "r²SCAN+rVV10 first steps from several poses in the DFT code, 3 runs (132 atoms): 236 to 408 s each on 8 vCPUs (AMD EPYC).", "r²SCAN+rVV10 relaxation, 4 runs (132 atoms): 28 to 529 s each on 8 vCPUs (AMD EPYC, Intel Xeon).", "r²SCAN+rVV10 single point, 2 runs (132 atoms): 260 to 423 s each on 8 vCPUs (AMD EPYC).", "rev-vdW-DF2 and RPBE single points (132 atoms): 60 s on 8 vCPUs (AMD EPYC).", "HSE06 single point (132 atoms): 12 s on one H200.", "ωB97M-V single point (132 atoms): 20 s on one H200."]}